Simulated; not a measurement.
{"formula": "CaSiO3", "space_group": "P-1", "property": "band gap under pressure", "method": {"name": "r²SCAN, from cells of slightly less and more volume with the shape and atoms relaxed, at 0 K", "program": "dft", "known_error": "In our tests of r²SCAN on nine mostly stiff crystals without moments, the gap's dE/d ln V was on average 1.0 eV from the measured one and its dE/dP 7 meV per GPa, though a soft crystal's error per GPa can be many times that."}, "notes": ["The remaining notes are on the crystal's structure and ground state.", "A real form can lie above another if it is made at high pressure or temperature. DFT can also misrank two forms, as r²SCAN puts rutile above anatase, and hcp Co above bcc.", "The gap in r²SCAN is typically 20 to 30% too narrow, by our tests."], "values": {"gap_slope_with_pressure_meV_per_GPa": 55.6, "gap_slope_with_log_volume_eV": -4.45, "least_direct_gap_slope_with_log_volume_eV": -4.45, "hydrostatic_bulk_modulus_GPa": 80.0}, "measured": ["Measured on CaSiO3 (perovskite, Pm-3m): bulk modulus 236 GPa (X-ray diffraction compression).", "Measured on CaSiO3 (cubic perovskite, Pm-3m): bulk modulus 232 GPa (extrapolated to zero pressure, with K' = 4.8, multiple-anvil P-V-T).", "Measured on CaSiO3 (perovskite, Pm-3m): bulk modulus 232 GPa (X-ray diffraction compression)."], "structure": {"cell": {"a": 6.653, "b": 6.696, "c": 9.276, "alpha": 69.73, "beta": 83.48, "gamma": 75.99}, "sites": [["Ca", "2i", 0.0741, 0.4214, 0.3354], ["Ca", "2i", 0.238, 0.2554, 0.0005], ["Ca", "2i", 0.41, 0.7677, 0.3524], ["Si", "2i", 0.0428, 0.0219, 0.6988], ["Si", "2i", 0.2704, 0.7736, 0.9845], ["Si", "2i", 0.3927, 0.661, 0.7062], ["O", "2i", 0.0431, 0.7305, 0.4035], ["O", "2i", 0.1281, 0.6001, 0.0603], ["O", "2i", 0.1364, 0.0044, 0.8628], ["O", "2i", 0.1399, 0.1106, 0.264], ["O", "2i", 0.2449, 0.9012, 0.6135], ["O", "2i", 0.2677, 0.471, 0.7431], ["O", "2i", 0.386, 0.8432, 0.0946], ["O", "2i", 0.4127, 0.3831, 0.4058], ["O", "2i", 0.4534, 0.6898, 0.8648]], "relaxed_in": "r²SCAN", "starting_structure": "a measured one from the Crystallography Open Database"}, "ground_state": {"method": "r²SCAN", "program": "dft", "energy_above_hull_meV_per_atom": 14, "band_gap_eV": 5.55, "magnetic_order": "none"}, "notes_on_the_results": {"notes": ["With 2% less and more volume (steps of 0.02 in ln V), and the shape and atoms relaxed, the pressure changes by +1.68 and −1.52 GPa, which is a bulk modulus of 80.0 GPa. Each 1% of volume changes a by 0.38%, b by 0.36% and c by 0.38%, and the angles too.", "The r²SCAN gap changes by +91 meV when squeezed and by −87 meV when stretched, so dE/d ln V is −4.45 eV and dE/dP is 55.6 meV per GPa.", "The gap stays direct, so the least direct gap has nearly the same slope.", "The remaining notes are on the crystal's structure and ground state.", "The crystal lies 14 meV per atom above another structure of this formula, a measured one (COD 9005777) in space group P-1 too but with its atoms arranged differently."]}, "run_times": {"this_property": ["r²SCAN relaxation in a fixed cell, 11 runs (30 atoms, 120 k-points): from 47 s (5 steps) to 3.9 min (8 steps) on 16 vCPUs, summing to 18 min.", "r²SCAN single point with band energies, 3 runs (30 atoms, 32 k-points): from 9 s (bands at 73 k-points) to 15 s (bands at 76 k-points) on 16 vCPUs (AMD EPYC), summing to 35 s.", "Together these used 5.0 vCPU-hours."]}}